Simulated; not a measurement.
{"formula": "TiFeNi2", "space_group": "P4/mmm", "property": "Bader charges", "method": {"name": "r²SCAN, with Bader's analysis of the density", "program": "our DFT code", "known_error": "In our tests on over 100 crystals, our DFT code's and VASP's mean charges of an element differed by 0.01 e in the median, and by about 0.3 e at most, in perchlorates, where our DFT code's match a calculation with all the electrons."}, "notes": ["A Bader charge is not an oxidation state: in a salt it's usually smaller, and in an alloy it also counts how the atoms share the space.", "Our own script averages the atoms' charges, and gives any maximum of the density on a bond between two like atoms of a non-metal or metalloid to those atoms.", "Electrons between the atoms, as in an electride, count as an atom's unless the density has a maximum there.", "The remaining notes are on the crystal's structure and ground state.", "r²SCAN puts the magnetic metals Cr, Fe and Co too low in energy beside many of their compounds, so one that has been made can seem unstable, most of all where that element is among its competing phases.", "r²SCAN can give a metal moments that are too large, or that the real one lacks, and can choose the wrong order."], "structure": {"cell": {"a": 3.587, "c": 3.657}, "sites": [["Ti", "1a", 0, 0, 0], ["Fe", "1c", 0.5, 0.5, 0], ["Ni", "2e", 0, 0.5, 0.5]], "relaxed_in": "r²SCAN", "starting_structure": "a calculated one from the Alexandria database"}, "values": {"mean_charges_e": {"Ti": 1.37, "Fe": -0.13, "Ni": -0.62}, "mean_basin_volumes_Å3": {"Ti": 9.1, "Fe": 12.2, "Ni": 12.9}}, "ground_state": {"method": "r²SCAN", "program": "our DFT code", "energy_above_hull_meV_per_atom": 68, "magnetic_order": "ferrimagnetic"}, "run_times": {"this_property": ["Our DFT code, r²SCAN single point with Bader charges (4 atoms, 4,394 k-points, spin-polarised): 2.9 min on 4 vCPUs (Intel Xeon)."]}}